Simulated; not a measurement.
{"formula": "La2GaGe", "space_group": "Amm2", "property": "electric field gradients and quadrupole couplings", "method": {"name": "r²SCAN", "program": "dft", "known_error": "In our tests on 74 crystals, none a known magnet or with a U, 83 quadrupole couplings lay typically 10% from the measured ones, but small ones can be far off, and in four salts with nearly degenerate d orbitals Fe's Mössbauer splittings were mostly 1.6 to 3 times too large."}, "notes": ["The gradients are for atoms at rest. Vzz is the tensor's principal value of largest size. A coupling is the size of eQVzz/h, for the isotope's tabulated quadrupole moment Q (Stone, IAEA, INDC(NDS)-0833, 2021). A site's number counts its element's sites in the structure's order.", "The gradients are those of the magnetic state, whose order, uneven filling of the orbitals or slight distortion can give a site a gradient or an asymmetry that the structure's symmetry forbids. Where it makes a site's atoms differ, the largest is given. An NQR line leaves out the hyperfine field of that order, which would split it.", "The remaining notes are on the crystal's structure and ground state.", "r²SCAN can give a metal moments that are too large, or that the real one lacks, and can choose the wrong order."], "caution": "Some of these results are doubtful; see the notes after them.", "values": {"sites": {"La1": {"Vzz_1e21_V_per_m2": -2.5, "asymmetry": 0.71, "isotope": "139La", "quadrupole_coupling_size_MHz": 12.4, "highest_NQR_line_MHz": 2.52}, "La2": {"Vzz_1e21_V_per_m2": -5.1, "asymmetry": 0.38, "isotope": "139La", "quadrupole_coupling_size_MHz": 25.4, "highest_NQR_line_MHz": 5.36}, "Ga": {"Vzz_1e21_V_per_m2": -5.81, "asymmetry": 0.89, "Vzz_axis": "along b", "isotope": "69Ga", "quadrupole_coupling_size_MHz": 24.0, "highest_NQR_line_MHz": 13.5}, "Ge": {"Vzz_1e21_V_per_m2": -6.24, "asymmetry": 0.67, "isotope": "73Ge", "quadrupole_coupling_size_MHz": 29.6, "highest_NQR_line_MHz": 4.74}}}, "structure": {"cell": {"a": 4.193, "b": 4.58, "c": 11.493}, "sites": [["La", "2a", 0, 0, 0], ["La", "2b", 0.5, 0, 0.2822], ["Ga", "2a", 0, 0, 0.7107], ["Ge", "2b", 0.5, 0, 0.5706]], "relaxed_in": "r²SCAN", "starting_structure": "a calculated one from the Open Quantum Materials Database"}, "ground_state": {"method": "r²SCAN", "program": "dft", "energy_above_hull_meV_per_atom": 25, "magnetic_order": "ferromagnetic", "kind_of_order_is_decided_in_this_method": false}, "notes_on_the_results": {"notes": ["By Löwdin's projections, Ga's p orbital along the axis of Vzz holds 0.88 electrons, and the two across it 0.72 each on average. These counts move charge from anions to cations, so they compare only between sites with like neighbours, and to about 0.03 electron. In our tests an imbalance of under 0.2 electron followed the gradient poorly.", "At La1, La2 and Ge, a coarser mesh of k-points may change the gradient by up to a quarter, or by 0.04 × 10²¹ V/m² where it is small.", "Where the asymmetry is near 1, Vzz's sign and axis say little.", "The remaining notes are on the crystal's structure and ground state.", "The magnetic order is undecided, since a rougher run with opposed spins, which are slight within the atomic spheres, ended near or below parallel spins and wasn't followed up."]}, "run_times": {"this_property": ["r²SCAN single point with electric field gradients, 2 runs (4 atoms, spin-polarised): 1.8 min (3,600 k-points) and 4.7 min (9,600 k-points) on 16 vCPUs (AMD EPYC).", "r²SCAN single point (4 atoms, 1,760 k-points, spin-polarised): 57 s on 16 vCPUs (AMD EPYC).", "Together these used 2.0 vCPU-hours."]}}